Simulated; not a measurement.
{"formula": "MgZnSeS", "space_group": "R3m", "property": "point defect", "of": {"defect": "Cr on Mg's site"}, "method": {"name": "HSE06 supercell at one k-point, with the atoms held where r²SCAN left them after a search in PBEsol, and corrected for its size", "program": "VASP 6.6.1, with our DFT code for the band gap and the permittivities, and pydefect 0.10.1 for the correction", "known_error": "Twelve levels of V to Ni in five semiconductors, none an oxide or halide, lay 0.2 eV too near the valence band on average and up to 0.75."}, "notes": ["Charges from +4 to −2 were calculated, in a supercell of 48 atoms whose images lie 10.6 Å apart. There, at one mean-value k-point, away from Γ, VASP relaxed 39 defect structures with PBEsol, and then, with r²SCAN, the best at each charge that the defect held. A relaxation stops, often at its first step in the second functional, once it is predicted to gain under 4 meV more in the first or 8 meV in the second, and that gain is counted. One that runs out of steps may have up to 50 meV left. The size correction (after Kumagai and Oba) uses a static permittivity of 7.6 to 7.9 by axis.", "VASP then ran HSE06 on five of the defect's structures and on the perfect cell, with the atoms held. Those are the states that were stable in r²SCAN or might become so, with any other spin that lay lowest in PBEsol but that neither of the two could hold, and the hybrid hasn't tested any other charge. The valence-band top is the perfect cell's highest level, moved by r²SCAN's step from its k-point to the true top, and the gap of 3.0 eV is HSE06's by our DFT code.", "Where Cr has a partly filled d or f shell, its levels are less sure, since its structures and spins come from semilocal functionals, and a hybrid too can misplace such a shell.", "Only the nearest neighbours are listed, so longer bonds may be left out.", "The remaining notes are on the crystal's structure and ground state.", "The gap in r²SCAN is typically 20 to 30% too narrow, by our tests."], "caution": "Some of these results are doubtful; see the notes after them.", "values": {"host_band_gap_eV": 3.02, "stable_charges": [1, 0, -1], "transition_levels": [{"charges": "+1/0", "above_valence_band_eV": 0.57, "below_conduction_band_eV": 2.46}, {"charges": "0/-1", "above_valence_band_eV": 2.42, "below_conduction_band_eV": 0.6}]}, "structure": {"cell": {"a": 4.011, "c": 19.619}, "sites": [["Mg", "3a", 0, 0, 0], ["Zn", "3a", 0, 0, 0.4923], ["Se", "3a", 0, 0, 0.8683], ["S", "3a", 0, 0, 0.3731]], "relaxed_in": "r²SCAN", "starting_structure": "a calculated one from the Alexandria database"}, "ground_state": {"method": "r²SCAN", "program": "our DFT code", "energy_above_hull_meV_per_atom": 26, "magnetic_order": "none"}, "notes_on_the_results": {"notes": ["As the Fermi level rises through the gap, the defect's charge goes from +1 to 0, then −1. (+1/0) lies 0.57 eV above the valence-band top and 2.46 eV below the conduction-band bottom. (0/−1) lies 2.42 eV above the valence-band top and 0.60 eV below the conduction-band bottom.", "Counting from the valence-band top, the study from r²SCAN's energies, in the same gap, has (+1/0) at 0.91 eV; (0/−1) at 2.33 eV.", "At a charge of +1, with three unpaired electrons and 91% of the atoms' spin on one Cr, it has 3 S at 2.34 Å and 1 Se at 2.48 Å, where Mg had 3 S at 2.44 Å and 1 Se at 2.58 Å. At a charge of 0, with four unpaired electrons and 97% of the atoms' spin on one Cr, it has 3 S at 2.43 to 2.46 Å and 1 Se at 2.52 Å, where Mg had 3 S at 2.44 Å and 1 Se at 2.58 Å. At a charge of −1, with five unpaired electrons and 96% of the atoms' spin on one Cr, it has 3 S at 2.47 Å and 1 Se at 2.61 Å, where Mg had 3 S at 2.44 Å and 1 Se at 2.58 Å.", "In HSE06 some of the charge is in a band at a charge of +4, so that state is left out.", "HSE06 often makes so wide a gap too narrow, by a few tenths of an eV or, in the widest, by over 2 eV, so levels may lie further from one edge or both than is given, and one just inside the true gap may be missed."]}, "run_times": {"this_property": ["Our DFT code, r²SCAN single point (4 atoms, 108 k-points): 4 s on 4 vCPUs (AMD EPYC).", "Our DFT code, HSE06 single point (4 atoms, 108 k-points): 11 s on 16 vCPUs (AMD EPYC).", "Our DFT code, r²SCAN single point with band energies (4 atoms, 196 k-points, bands at 4 k-points): 5 s on 4 vCPUs (AMD EPYC).", "Our DFT code, r²SCAN DFPT Γ-point phonons, permittivity and Born charges with their ground state (4 atoms, 196 k-points, further k-points of its own for the field's response): 27 s on 4 vCPUs (AMD EPYC).", "pydefect, finite-size charge corrections, 43 runs: 1 to 4 s each on 4 vCPUs, summing to 99 s.", "Its runs, timed or not, include those on the perfect crystal, and the semilocal search for the defect's structures."]}}